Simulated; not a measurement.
{"subject": "Diffusion of one Pd adatom on bare RuAl(110)", "series": ["Adatoms on bare RuAl(110), in which the adatom changes", "Pd adatoms on bare faces of compounds and semiconductors, in which the substrate changes"], "substrate": "The cell has Al₃₂Ru₃₂ and one adatom, in 11.91 × 10.31 Å at 125°, and is 21.8 Å high. The slab was cut from the bulk crystal, with 4 atomic layers. The lowest 2 are held at the bulk's places. Its lattice constants are r²SCAN+rVV10's. In r²SCAN+rVV10 this slab is slightly lower with weak magnetic moments, which may be an artefact of the functional. The clean slab was relaxed in each semilocal method, also from one random shake, which found nothing lower by over 0.02 eV.", "method": {"rev-vdW-DF2": "Plane-wave PAW in the DFT code, with a cutoff of 420 eV (the middle of a smooth one), 3 × 3 k-points centred on Γ, Gaussian smearing of 0.15 eV extrapolated to zero, and a dipole correction. Sites and saddles were run without spin, unless a test of each found a lower magnetic state. Each site and saddle is converged to 0.03 eV/Å on DFT's own forces, and each saddle's DFT curvature along its path is negative or nearly zero, unless a doubt says otherwise. Forces had an SCF tolerance of 1e-6 eV an atom, which is looser than the default. Each energy had the default, and the program's search for lower electronic states. In a magnetic slab that search keeps the order of the slab's moments.", "r²SCAN+rVV10": "Converged in the same way in the same cell, with a cutoff of 450 eV. Its points began at rev-vdW-DF2's, and it had no search of its own for other sites or paths.", "RPBE": "Converged in the same way in the same cell, with a cutoff of 420 eV. Its points began at rev-vdW-DF2's, and it had no search of its own for other sites or paths.", "search": "The learned potential PET-MAD-S v1.6.0 and then PET-OMat-S v1.0.0, corrected to this case's 12 rev-vdW-DF2 points, proposed the structures. From 9 unlike places it found 3 sites and traced 5 paths between sites. Exchange with the surface's atoms isn't covered. Every energy here is DFT's, but which sites a saddle joins, and the stability of each point in other directions, rest on that corrected potential.", "left_out": "The energies have no zero-point or thermal part, and no spin–orbit coupling. The cell is neutral, and the surface has no defects but those named."}, "known_errors": ["Against 87 measured barriers on flat faces, mostly of metals, r²SCAN+rVV10's median error is 26% (0.08 eV), more often too high than too low, which misses our mark of 20%. Between cases that share an adatom or a substrate and differ by over 0.1 eV, it has the right order in 169 of 186 pairs, with a mean error of 47% of the mean difference. The measurements have errors too, and those of different laboratories sometimes differ severalfold. Only 9 of them aren't on metals (Ge(001), Si(001), TiO2(110), graphene), and there the median error is 31% (0.09 eV), or 26% in PBEsol.", "Against 26 measured adsorption energies of metal atoms, nearly all on metals, r²SCAN+rVV10's median error is 26% (0.53 eV; always guessing the measured median gives 15%), and it binds too strongly in 21. That misses our mark of 10%.", "A harder search from other starts, begun on another potential, was made for 19 random cases of this sort (4 slower ones, on the less symmetric faces above all, had not ended, and may do worse). It changed 1 of 18 barriers by over 0.03 eV (+0.12 eV), and 3 more had a value in only one of the searches. Rearranged structures are only met by chance, and it met one over 0.1 eV below the usual search's lowest in 4 of those cases. In one its lowest site was 0.1 eV (3%) lower.", "Thicker or wider slabs of this sort weren't tried with an adatom."], "meanings": "An adsorption energy is from the clean slab and the free atom, and is negative where the atom binds. A barrier for hopping is the highest saddle on the lowest route that was found from the adatom's lowest site to a copy of it, less that site's energy. A structure counts as rearranged, and not as a site, if an atom of the slab has left its place, or if the adatom lies over 2 Å below where it would touch the slab from above (by covalent radii).", "doubts": ["Some of these results are doubtful; see the notes after them."], "energies_eV": {"barrier for hopping, in the easiest direction": {"rev-vdW-DF2": 0.449, "r²SCAN+rVV10": 0.503, "RPBE": 0.422}, "adsorption energy": {"rev-vdW-DF2": -3.962, "r²SCAN+rVV10": -4.305, "RPBE": -3.261}}, "agreement_between_methods": ["The barrier for hopping spans 0.081 eV among these 3 methods, or 18% of their mean size.", "The adsorption energy spans 1.044 eV among these 3 methods, or 27% of their mean size.", "They agree on the sign of each energy that more than one of them gives."], "rates_per_second": {"about": "At 25, 100, 250 and 400 °C, for crossing one copy of that saddle from the site that its barrier counts from, by transition-state theory with no tunnelling or recrossing. Every method takes rev-vdW-DF2's prefactors, which treat the adatom alone, on a held slab, as a quantum harmonic oscillator. The prefactors haven't been checked against measurements, and an error of 0.1 eV in a barrier changes a rate 49-fold at 25 °C and 5.6-fold at 400 °C.", "hopping, in the easiest direction": {"prefactor": "2.3e12, 2.3e12, 2.3e12, 2.3e12 (from vibrations of 2.3, 2.8 and 4.8 THz at the site, and 2.8 and 5.0 THz across the saddle)", "rev-vdW-DF2": "5.8e4, 1.9e6, 1.1e8, 9.8e8", "r²SCAN+rVV10": "7.1e3, 3.6e5, 3.2e7, 3.9e8", "RPBE": "1.7e5, 4.5e6, 1.9e8, 1.6e9", "fastest_over_slowest": "23, 12, 6, 4"}}, "routes_in_rev-vdW-DF2": {"barrier for hopping, in the easiest direction": "Routes of this height span the whole plane. On the corrected potential one of them has 1 move, of 3.0 Å, and advances by (3.0, 0.0) Å."}, "sites_and_saddles_in_rev-vdW-DF2": {"lowest site": {"nearest_neighbours_A": "2 Al at 2.43, 2 Ru at 2.74", "height_over_the_clean_slab's_outermost_atom_A": 1.81, "most_displaced_atom_of_the_slab": "Al, by 0.11 Å", "adatom's_Bader_charge_e": -0.77, "adatom's_Hirshfeld_moment_muB": 0.0, "change_in_the_work_function_eV": -0.2, "atoms_around_the_adatom_A": "Pd 0.00 0.00 0.00; Al -1.60 0.00 -1.82; Al 1.60 0.00 -1.82; Ru 0.00 2.06 -1.81; Ru 0.00 -2.06 -1.81; Ru 0.00 0.00 -3.92; Ru -3.01 2.14 -1.85; Ru 3.01 -2.14 -1.85; Ru -3.02 -2.14 -1.85; Ru 3.02 2.14 -1.85"}, "saddle of the hop": {"energy_over_the_lowest_site_eV": 0.449, "nearest_neighbours_A": "1 Al at 2.33, 1 Ru at 2.55", "height_over_the_clean_slab's_outermost_atom_A": 1.92, "most_displaced_atom_of_the_slab": "Al, by 0.17 Å", "adatom's_Bader_charge_e": -0.58, "adatom's_Hirshfeld_moment_muB": 0.0, "change_in_the_work_function_eV": -0.16, "adatom's_rough_share_of_the_motion_along_the_path": 0.95, "atoms_around_the_adatom_A": "Pd 0.00 0.00 0.00; Al -0.69 0.91 -2.03; Ru 0.88 -1.34 -1.98; Al 2.28 0.81 -1.85; Ru -2.07 -1.29 -1.88; Ru 0.84 2.95 -1.93; Al -0.63 -3.43 -1.91; Ru -2.16 2.96 -1.97; Al -3.60 0.79 -1.93"}}, "clean_surface": {"work_function_eV": {"rev-vdW-DF2": 4.91, "r²SCAN+rVV10": 4.83, "RPBE": 4.59}, "top_layer's_d_band_centre_from_the_Fermi_level_eV": {"rev-vdW-DF2": {"Ru": -0.86}}, "largest_Hirshfeld_moment_of_an_atom_muB": {"rev-vdW-DF2": 0.0, "r²SCAN+rVV10": 0.32, "RPBE": 0.0}}, "free_atom": {"moment_muB": {"rev-vdW-DF2": 0.0, "r²SCAN+rVV10": 0.0, "RPBE": 0.0}}, "notes_on_the_results": {"doubts": ["For the saddle of the hop, the program warned in r²SCAN+rVV10 that a lower magnetic order may exist.", "The clean slab is magnetic in r²SCAN+rVV10 (up to 0.32 μB on an atom), but not in rev-vdW-DF2 and RPBE. That magnetism may be an error of the functional, which its values then carry."]}, "run_times": ["r²SCAN+rVV10 relaxation of a clean slab (64 atoms): 1,254 s on 16 vCPUs (AMD EPYC).", "rev-vdW-DF2 relaxation of a clean slab, 2 runs (64 atoms): 90 to 283 s each on 16 vCPUs (AMD EPYC).", "search for sites and paths on the learned potential PET-MAD-S v1.6.0 (65 atoms): 146 s on 8 vCPUs (AMD EPYC).", "rev-vdW-DF2 single points that steer the search in the DFT code, 5 runs (65 atoms): 9 to 15 s each on one H100.", "search for sites and paths on the learned potential PET-OMat-S v1.0.0, corrected to the DFT points so far, 3 runs (65 atoms): 122 to 211 s each on 8 vCPUs (AMD EPYC, Intel Xeon).", "rev-vdW-DF2 points that settle a minimum, and its search for lower states, in the DFT code (65 atoms): 25 s on one H100.", "rev-vdW-DF2 points that settle a saddle, and its search for lower states, in the DFT code (65 atoms): 26 s on one H100.", "rev-vdW-DF2 single point of a clean slab, with the search for lower states, in the DFT code (64 atoms): 183 s on 16 vCPUs (AMD EPYC).", "rev-vdW-DF2 states of a free atom in the DFT code (1 atoms): 28 s on 8 vCPUs (AMD EPYC).", "rev-vdW-DF2 single points for the adatom's vibrations in the DFT code, 2 runs (65 atoms): 19 to 21 s each on one H100.", "r²SCAN+rVV10 single point of a clean slab, with the search for lower states, in the DFT code (64 atoms): 363 s on 16 vCPUs (AMD EPYC).", "r²SCAN+rVV10 states of a free atom in the DFT code (1 atoms): 108 s on 8 vCPUs (AMD EPYC).", "r²SCAN+rVV10 points that settle a minimum, and its search for lower states, in the DFT code (65 atoms): 27 s on one H100.", "r²SCAN+rVV10 points that settle a saddle, and its search for lower states, in the DFT code (65 atoms): 42 s on one H100.", "RPBE relaxation of a clean slab, 2 runs (64 atoms): 79 to 199 s each on 16 vCPUs (AMD EPYC).", "RPBE single point of a clean slab, with the search for lower states, in the DFT code (64 atoms): 186 s on 16 vCPUs (AMD EPYC).", "RPBE states of a free atom in the DFT code (1 atoms): 18 s on 8 vCPUs (AMD EPYC).", "RPBE points that settle a minimum, and its search for lower states, in the DFT code (65 atoms): 25 s on one H100.", "RPBE points that settle a saddle, and its search for lower states, in the DFT code (65 atoms): 35 s on one H100."]}